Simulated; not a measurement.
{"formula": "Zr6Ni16Ge7", "space_group": "Fm-3m", "property": "Raman spectrum", "method": {"name": "harmonic modes at Γ, from force constants by perturbation theory in r²SCAN", "program": "The DFT code, with our own scripts for the modes and their symmetries", "known_error": "In our tests on 8 metals, half of 23 measured Raman lines were met within 2.1%, but three were 13 to 15% off."}, "notes": ["Only a few kinds of bond are examined in naming a mode's motion, so it may also stretch others.", "The lines' areas aren't calculated.", "The k-points can move a metal's low modes far: in our tests a denser mesh raised one by half in one metal, and made a large imaginary one real in another."], "caution": "Some of these results are doubtful; see the notes after them.", "structure": {"cell": {"a": 11.568}, "sites": [["Zr", "24e", 0.2923, 0, 0], ["Ni", "32f", 0.1187, 0.1187, 0.1187], ["Ni", "32f", 0.3306, 0.3306, 0.3306], ["Ge", "4a", 0, 0, 0], ["Ge", "24d", 0, 0.25, 0.25]], "relaxed_in": "r²SCAN", "starting_structure": "a calculated one from the Materials Project"}, "values": {"lines_allowed_by_symmetry": 11, "strongest_line_cm-1": null, "strongest_line_percent_of_area": null, "strongest_line_efficiency_1e-9_per_cm_per_sr": null, "total_efficiency_1e-9_per_cm_per_sr": null, "lines": [{"frequency_cm-1": 105, "symmetry": "Eg", "kinetic_energy_and_motion": "Zr 78%, Ni 22%"}, {"frequency_cm-1": 141, "symmetry": "T2g", "kinetic_energy_and_motion": "Ni 87%"}, {"frequency_cm-1": 172, "symmetry": "T2g", "kinetic_energy_and_motion": "Ni 99%"}, {"frequency_cm-1": 176, "symmetry": "A1g", "kinetic_energy_and_motion": "Zr 97%"}, {"frequency_cm-1": 184, "symmetry": "Eg", "kinetic_energy_and_motion": "Ni 78%, Zr 22%"}, {"frequency_cm-1": 184, "symmetry": "T2g", "kinetic_energy_and_motion": "Ni 95%"}, {"frequency_cm-1": 197, "symmetry": "T2g", "kinetic_energy_and_motion": "Zr 80%, Ni 20%"}, {"frequency_cm-1": 203, "symmetry": "A1g", "kinetic_energy_and_motion": "Ni 100%"}, {"frequency_cm-1": 243, "symmetry": "A1g", "kinetic_energy_and_motion": "Ni 97%"}, {"frequency_cm-1": 245, "symmetry": "T2g", "kinetic_energy_and_motion": "Ni 99%; stretches Ni–Ge"}, {"frequency_cm-1": 247, "symmetry": "Eg", "kinetic_energy_and_motion": "Ni 100%; stretches Ni–Ge"}], "optical_modes_by_where_symmetry_allows_them": {"Raman": "3A1g + 3Eg + 5T2g", "infrared": "9T1u", "neither Raman nor infrared": "3A2u + 3Eu + 3T1g + 5T2u"}}, "ground_state": {"method": "r²SCAN", "program": "dft", "energy_above_hull_meV_per_atom": 0, "magnetic_order": "none"}, "notes_on_the_results": {"notes": ["In r²SCAN the crystal has no gap, so any laser would be in resonance.", "A separate calculation of its harmonic spectrum, by frozen waves, found no imaginary mode at its own wavevectors."]}, "run_times": {"this_property": ["r²SCAN DFPT Γ-point phonons with their ground state (29 atoms, 6×6×6 k-mesh): 4.6 h on 16 vCPUs (Intel Xeon)."]}}